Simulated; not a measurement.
{"material": "Pd₃In with Zn on 1 of 6 In sites", "family": "alloyed compounds of solder joints and wire bonds", "design": {"compound": "Pd3In", "pad_additive": "none", "pad_percent": 40, "solder_additive": "Zn", "solder_percent": 10}, "formula": "Pd18In5Zn", "started_from": "a structure of the plain compound from a list of calculated crystals, which a learned potential may have relaxed", "space_group_of_that_start": "I4/mmm", "method": "r²SCAN, at 0 K, with the cell and atoms relaxed and without spin–orbit coupling", "check_against_measurements": {"summary": "For plain compounds the change of volume passed its check against diffraction, where differences between two missed by 1.6 percentage points (root mean square, 106 crystals), or 2.1 for those of Fe and Co (19). So did an additive's effect on it in alloys without Fe or Co, missing by 0.8 in 10 series. The heat was compared with calorimetry on 52 crystals, and on 11 additions, whose effects it missed by 3.7 kJ for each mole of atoms, against a bar of 2.5, and the energy above rivals is unchecked.", "properties": {"change of volume": {"bar": "missed, with an error in an additive's effect of 1.01 percentage points in alloys with Fe or Co, the only ones that missed, against a bar of 1 and 1.7 for predicting no change", "least_change_taken_as_resolved": "2.2 percentage points"}, "heat of reaction": {"bar": "missed, with an error in a change of 11 kJ for each mole of atoms, against a bar of 8 and 27 for predicting no change", "least_change_taken_as_resolved": "11.1 kJ/mol of atoms"}}}, "warnings": "The compound is in the lowest of the ordered structures that were tried, which isn't always the one that is known, and it may form only when hot or under pressure. Most measured compounds of Cu, Ni, Fe and Co give out more heat than is calculated, so a positive heat needn't mean that one doesn't form. The rivals are the elements and a list of binary compounds, calculated in the same way, with no solid solutions or ternary compounds. Phonons aren't tested.", "volume_change_on_forming_from_the_solid_elements_percent": -8.86, "heat_of_formation_kJ_per_mole_of_atoms": -46.43, "energy_above_its_rivals_kJ_per_mole_of_atoms": 0.65, "rivals_lowest_mixture_by_shares_of_the_atoms": {"Pd": 0.042, "Pd2Zn": 0.125, "Pd3In": 0.833}, "largest_move_of_an_atom_on_relaxing_angstrom": 0.06, "largest_strain_of_the_cells_shape_percent": 0.1, "passes_the_test_of_stability": true, "test_of_stability": "On relaxing, no atom moves by over 0.6 Å and the cell's shape strains by at most 12%. The crystal also lies at most 5 kJ for each mole of atoms above its rivals, or, if the compound without additives already lies above its own rivals, at most 5 kJ more than that.", "volume_cubic_angstrom_per_atom": 15.738, "density_g_per_cm3": 11.233, "structure_before_relaxing": {"cell_angstrom": [[0.0, 8.6215, 7.6322], [2.8738, 0.0, 7.6322], [2.8738, 8.6215, 0.0]], "symbols": ["In", "In", "Pd", "Pd", "Pd", "Pd", "Pd", "Pd", "In", "In", "Pd", "Pd", "Pd", "Pd", "Pd", "Pd", "In", "Zn", "Pd", "Pd", "Pd", "Pd", "Pd", "Pd"], "fractional_positions": [[0.79118, 0.12451, 0.87549], [0.54215, 0.87549, 0.12451], [0.33333, 0.33333, 0.16667], [0.5, 0.16667, 0.33333], [0.25, 0.91667, 0.58333], [0.08333, 0.08333, 0.41667], [0.04028, 0.37361, 0.62639], [0.29305, 0.62639, 0.37361], [0.12451, 0.79118, 0.20882], [0.87549, 0.54215, 0.45785], [0.66667, 0.0, 0.5], [0.83333, 0.83333, 0.66667], [0.58333, 0.58333, 0.91667], [0.41667, 0.75, 0.75], [0.37361, 0.04028, 0.95972], [0.62639, 0.29305, 0.70695], [0.45785, 0.45785, 0.54215], [0.20882, 0.20882, 0.79118], [0.0, 0.66667, 0.83333], [0.16667, 0.5, -0.0], [0.91667, 0.25, 0.25], [0.75, 0.41667, 0.08333], [0.70695, 0.70695, 0.29305], [0.95972, 0.95972, 0.04028]]}, "structure_after_relaxing": {"cell_angstrom": [[0.0, 8.6212, 7.6234], [2.8735, 0.0, 7.6234], [2.8735, 8.6212, -0.0]], "symbols": ["In", "In", "Pd", "Pd", "Pd", "Pd", "Pd", "Pd", "In", "In", "Pd", "Pd", "Pd", "Pd", "Pd", "Pd", "In", "Zn", "Pd", "Pd", "Pd", "Pd", "Pd", "Pd"], "fractional_positions": [[0.79291, 0.1223, 0.8777], [0.54066, 0.87538, 0.12462], [0.33461, 0.33461, 0.16539], [0.49484, 0.16591, 0.34106], [0.25047, 0.9222, 0.58609], [0.082, 0.082, 0.418], [0.04117, 0.37406, 0.62594], [0.29559, 0.62416, 0.37584], [0.1223, 0.79291, 0.20709], [0.87538, 0.54066, 0.45934], [0.65894, 0.00181, 0.50516], [0.83461, 0.83461, 0.66539], [0.582, 0.582, 0.918], [0.41391, 0.75876, 0.74953], [0.37406, 0.04117, 0.95883], [0.62416, 0.29559, 0.70441], [0.45895, 0.45895, 0.54105], [0.20862, 0.20862, 0.79138], [0.00181, 0.65894, 0.83409], [0.16591, 0.49484, -0.00181], [0.9222, 0.25047, 0.24124], [0.75876, 0.41391, 0.0778], [0.70783, 0.70783, 0.29217], [0.95833, 0.95833, 0.04167]]}, "additives_sites": "One ordered arrangement, the lowest that the learned potential PET-MAD found on relaxing candidates. It also gave the starting volume.", "unused_percentage": "Where the design's additive is \"none\", nothing is added, and the percentage beside it has no effect.", "run_times": ["search of arrangements with the learned potential PET-MAD (24 atoms): 12 s on 16 vCPUs (AMD EPYC).", "r²SCAN relaxation of the cell, 2 runs (24 atoms): 239 to 633 s each on 16 vCPUs (Intel Xeon).", "r²SCAN bands in the DFT code (24 atoms): 156 s on 16 vCPUs (Intel Xeon)."]}